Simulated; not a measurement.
{"subject": "A step of wet etching: the Si–O bond of Si(OH)₃–OH, attacked in water by H₃PO₄, with 1 further water molecule", "context": "The molecule can be a dissolved product of etching. The etchant is met in hot phosphoric acid. Clusters and etchants are crossed systematically, so this needn't be a workable etch, and one step's rate isn't a film's etch rate.", "cluster_smiles": "O[Si:1](O)(O)[OH:2]", "etchant_smiles": "[OH:3]P(O)(O)=O", "numbered_atoms": "1 is the centre, 2 leaves it, and 3 or an atom like it attacks. Protons on N, O, S and halogens are free to move, so the names are of the starting forms.", "total_charge": 0, "method": {"search": "A learned potential (OrbMol-v2), with a correction for the solvent that we fitted to DFT, searched at random for the complexes, intermediates and saddles, with protons passing directly or by way of the other molecules. It kept only paths on which the named etchant breaks the named bond, though a water may bind the centre too, and which leave the cluster's other bonds whole. So an attack by another of the molecules, on another bond or on a capping group may be faster. Most of that search ran on a quicker network that we taught to copy the potential, which then refined the lowest. All structures are closed shells, so no path by way of radicals, or of the solid's own electrons and holes, was searched.", "structures_and_vibrations": "B3LYP-D4 in PySCF, in a C-PCM continuum of water with SMD's radii (but at least 2 Å for metals), then converged the lowest candidates, followed each saddle downhill to both its ends by relaxations in short steps, and gave the vibrations, by differences of its forces. Its basis is def2-SVP on H to F, and def2-TZVP on heavier atoms without the main groups' f functions, with diffuse functions on N, chalcogens and halogens. Every structure, vibration and energy here is from DFT or beyond. ", "energies": "Final energies are single points by PySCF, in the def2-TZVPD basis with density fitting, in SMD's continuum of water at 25 °C, with SMD18's radii for Br and I and at least 2 Å for each metal. Elements past Kr have def2's scalar-relativistic core potentials, and there is no other relativity, no spin–orbit coupling and no counterpoise correction. The second continuum is C-PCM, with 1.2 times the van der Waals radii (1.32 Å for H, and at least 2.4 Å for metals) and no surface tensions. The values in a vacuum are on the same structures. There most ions with two or more negative charges don't bind their last electrons, which only the basis holds in. CCSD(T) is a composite estimate of its basis limit in a vacuum, with ωB97M-V's solvation energy added: Hartree–Fock in quadruple zeta, MP2's correlation extrapolated from triple and quadruple zeta (both by PySCF), and Psi4's DLPNO-CCSD(T) less its local MP2 in triple zeta, with its normal cut-offs, but for a tight one on pairs and looser ones on triples. The bases are jun-cc-pV(n+d)Z for H, B to F and Al to Cl, cc-pwCVnZ for the d block, and aug-cc-pwCVnZ less its highest diffuse shell for the heavier p block, with core potentials from Cu on. The d block's outer cores and the heavier p block's d shells are correlated, and other cores are frozen. On 14 small reactions of ours, the local approximation was 0.014 eV (0.6% of their mean size) from canonical CCSD(T) on average, and at most 0.04 eV (3%), and bound every complex a little too weakly.", "charges_and_bond_orders": "Charges, Wiberg's bond orders (both in intrinsic atomic orbitals) and frontier levels are ωB97M-V's in SMD. Atoms are numbered by their lines in that point's own structure, and angles are in degrees.", "free_energies": "A free energy adds to each method's energy the zero-point and thermal terms of a rigid rotor and harmonic oscillator, with Grimme's free-rotor entropy for soft modes, at 1 mol/L. Each state is the lowest arrangement that was found for it, with no symmetry number or entropy of conformers, so values are for one bond. Changes of conformer and of hydrogen bonds, the moves of protons away from an intermediate's centre or within the reactants' and products' complexes, and a metal's uptake of water are all taken to be fast.", "barriers_and_rates": "The barrier is the largest rise in free energy along the path, from the separate reactants, their complex, or any intermediate that is reached before that rise's top. B3LYP-D4, with estimated thermal terms, judges which minima off the path are so reached. But where such a minimum seemed deep enough to raise the barrier, and its way in lay within about 30 kJ/mol of that top, ωB97M-V at 25 °C settles it for all methods. Every method's barrier is along the path that is lowest by ωB97M-V, which needn't be its own lowest. Rates are Eyring's, with no tunnelling or recrossing. The continuum is that of pure water at 25 °C at every temperature, which is a rough stand-in for a hot or concentrated bath, and its own entropy is counted in the energy. Bringing molecules together costs a gas's entropy here, so a barrier from the separate reactants probably grows too fast with temperature, by roughly 15 kJ/mol in 100 K, and these rates give no reliable activation energy."}, "known_errors": "These calculations missed their check against measurements, in every method. On 31 measured rates of molecules in water, ωB97M-V's barriers are 13 kJ/mol (17%) off on average, which is over a hundredfold in rate. It orders 49 of 53 clearly different pairs of molecules' rates rightly, but its differences are about as far off as the measured ones are large. Against 19 etch rates of Si, Ge and their compounds, each taken as one site's barrier, it's 27 kJ/mol (30%) off, and orders only 16 of 21 clear pairs rightly, so it doesn't predict selectivities. Its 22 activation energies are 30 kJ/mol (51%) too low on average. No molecule tested an oxidation, fluoride's attack on Si, or any bond of Si or Ge but Si–O, and nothing tested HfO₂, ZrO₂, a low-k film or any III–V compound but AlN. For Si–O bonds, ωB97M-V's barriers are 13 kJ/mol (19%) too high on average for four methylsiloxanes with H₃O⁺ and OH⁻, but 30 (30%) too low against six etch rates of silica. In our own tests, three new searches in place of the one, with an earlier and less thorough way of following them up, moved 102 barriers by 4 kJ/mol (6%) on average, 13 of them by over 10, and by at most 26. Converging and vibrating the structures again in a triple-zeta basis on every atom moved 21 smaller cases' barriers by 1.2 kJ/mol (1.4%) on average, and by at most 4. The forces leave out the grid's response. Adding it, on a finer grid, moved 34 structures' free energies by 0.3 kJ/mol on average (0.4% of a typical barrier), and by at most 3.", "separate_reactants": {"about": "The zero of every level is the cluster alone at 1 mol/L, and the etchant together with its waters at 1 mol/L, each in the continuum.", "cluster": {"centre": "Si2", "centre's_charge": 1.97, "centre's_neighbours": [{"atoms": "Si2–O5", "group": "OH, which leaves", "length_ang": 1.635, "bond_order": 0.75, "charge": -0.92, "hydrogen_bonds_accepted": 0}, {"atoms": "Si2–O1", "group": "OH", "length_ang": 1.635, "bond_order": 0.75, "charge": -0.92, "hydrogen_bonds_accepted": 0, "angle_from_the_leaving_atom": 114}, {"atoms": "Si2–O3", "group": "OH", "length_ang": 1.635, "bond_order": 0.75, "charge": -0.92, "hydrogen_bonds_accepted": 0, "angle_from_the_leaving_atom": 101}, {"atoms": "Si2–O4", "group": "OH", "length_ang": 1.635, "bond_order": 0.75, "charge": -0.92, "hydrogen_bonds_accepted": 0, "angle_from_the_leaving_atom": 114}], "highest_filled_eV": -11.397, "lowest_empty_eV": 0.559}, "etchant_with_its_waters": {"molecules": "H₃PO₄ + H₂O", "highest_filled_eV": -11.222}}, "mechanism": "associative: the centre takes a new group, and the bond breaks afterwards", "lowest_path_found": [{"point": "the reactants' complex", "molecules": "SiH₄O₄ + H₃PO₄ + H₂O", "free_energy_at_25_C_kJ_per_mol": {"ωB97M-V": 10.5, "PBE0-D3(BJ)": 2.9, "r²SCAN-D4": 2.9, "LC-ωPBE-D3(BJ)": 10.4, "CCSD(T)": 12.0, "ωB97M-V in C-PCM": 4.0}, "energy_without_thermal_terms_by_ωB97M-V_kJ_per_mol": -48.5, "centre": "Si2", "centre's_charge": 1.97, "centre's_neighbours": [{"atoms": "Si2–O5", "group": "OH, which leaves", "length_ang": 1.628, "bond_order": 0.77, "charge": -0.91, "hydrogen_bonds_accepted": 0}, {"atoms": "Si2–O1", "group": "OH", "length_ang": 1.618, "bond_order": 0.79, "charge": -0.94, "hydrogen_bonds_accepted": 0, "angle_from_the_leaving_atom": 110}, {"atoms": "Si2–O3", "group": "OH", "length_ang": 1.65, "bond_order": 0.7, "charge": -0.88, "hydrogen_bonds_accepted": 1, "angle_from_the_leaving_atom": 114}, {"atoms": "Si2–O4", "group": "OH", "length_ang": 1.642, "bond_order": 0.71, "charge": -0.89, "hydrogen_bonds_accepted": 1, "angle_from_the_leaving_atom": 107}]}, {"point": "saddle 1", "what": "Between the two ends of its descents, Si2–O10 forms and H16 moves from O6 to O11.", "unstable_mode_per_cm": "617i", "that_mode_mostly_changes": ["O11–H16", "O6–H16"], "free_energy_at_25_C_kJ_per_mol": {"ωB97M-V": 48.9, "PBE0-D3(BJ)": 43.7, "r²SCAN-D4": 38.9, "LC-ωPBE-D3(BJ)": 46.9, "CCSD(T)": 55.7, "ωB97M-V in C-PCM": 44.6}, "energy_without_thermal_terms_by_ωB97M-V_kJ_per_mol": -10.1, "note": "By ωB97M-V, with the thermal terms, it lies under a neighbouring minimum, and so is no barrier from that side.", "centre": "Si2", "centre's_charge": 1.89, "centre's_neighbours": [{"atoms": "Si2–O5", "group": "OH, which leaves", "length_ang": 1.685, "bond_order": 0.66, "charge": -0.87, "hydrogen_bonds_accepted": 1}, {"atoms": "Si2–O1", "group": "OH", "length_ang": 1.691, "bond_order": 0.65, "charge": -0.87, "hydrogen_bonds_accepted": 1, "angle_from_the_leaving_atom": 118}, {"atoms": "Si2–O3", "group": "OH", "length_ang": 1.712, "bond_order": 0.63, "charge": -0.95, "hydrogen_bonds_accepted": 0, "angle_from_the_leaving_atom": 92}, {"atoms": "Si2–O4", "group": "OH", "length_ang": 1.663, "bond_order": 0.72, "charge": -0.92, "hydrogen_bonds_accepted": 0, "angle_from_the_leaving_atom": 122}, {"atoms": "Si2–O10", "group": "O(P)", "length_ang": 1.935, "bond_order": 0.39, "charge": -0.98, "hydrogen_bonds_accepted": 0, "angle_from_the_leaving_atom": 85}], "other_changing_bonds": [{"atoms": "O6–H16", "length_ang": 1.184, "bond_order": 0.44}, {"atoms": "O11–H16", "length_ang": 1.234, "bond_order": 0.39}]}, {"point": "intermediate 1", "what": "an adduct", "molecules": "SiH₆PO₈⁻ + H₃O⁺", "free_energy_at_25_C_kJ_per_mol": {"ωB97M-V": 54.3, "PBE0-D3(BJ)": 48.9, "r²SCAN-D4": 44.9, "LC-ωPBE-D3(BJ)": 51.7, "CCSD(T)": 59.6, "ωB97M-V in C-PCM": 54.6}, "energy_without_thermal_terms_by_ωB97M-V_kJ_per_mol": -13.5, "centre": "Si2", "centre's_charge": 1.89, "centre's_neighbours": [{"atoms": "Si2–O5", "group": "OH, which leaves", "length_ang": 1.718, "bond_order": 0.62, "charge": -0.96, "hydrogen_bonds_accepted": 0}, {"atoms": "Si2–O1", "group": "OH", "length_ang": 1.687, "bond_order": 0.66, "charge": -0.87, "hydrogen_bonds_accepted": 1, "angle_from_the_leaving_atom": 92}, {"atoms": "Si2–O3", "group": "OH", "length_ang": 1.667, "bond_order": 0.72, "charge": -0.92, "hydrogen_bonds_accepted": 0, "angle_from_the_leaving_atom": 94}, {"atoms": "Si2–O4", "group": "OH", "length_ang": 1.704, "bond_order": 0.62, "charge": -0.84, "hydrogen_bonds_accepted": 1, "angle_from_the_leaving_atom": 95}, {"atoms": "Si2–O10", "group": "O(P)", "length_ang": 1.875, "bond_order": 0.43, "charge": -0.99, "hydrogen_bonds_accepted": 0, "angle_from_the_leaving_atom": 178}]}, {"point": "saddle 2", "what": "Between the two ends of its descents, H20 moves from O11 to O5.", "unstable_mode_per_cm": "271i", "that_mode_mostly_changes": ["O11–H20", "O5–H20"], "free_energy_at_25_C_kJ_per_mol": {"ωB97M-V": 56.3, "PBE0-D3(BJ)": 51.4, "r²SCAN-D4": 46.9, "LC-ωPBE-D3(BJ)": 53.3, "CCSD(T)": 61.5, "ωB97M-V in C-PCM": 55.6}, "energy_without_thermal_terms_by_ωB97M-V_kJ_per_mol": -7.7, "centre": "Si2", "centre's_charge": 1.9, "centre's_neighbours": [{"atoms": "Si2–O5", "group": "OH₂, which leaves", "length_ang": 1.748, "bond_order": 0.54, "charge": -0.74, "hydrogen_bonds_accepted": 0}, {"atoms": "Si2–O1", "group": "OH", "length_ang": 1.68, "bond_order": 0.67, "charge": -0.88, "hydrogen_bonds_accepted": 1, "angle_from_the_leaving_atom": 117}, {"atoms": "Si2–O3", "group": "OH", "length_ang": 1.71, "bond_order": 0.63, "charge": -0.95, "hydrogen_bonds_accepted": 0, "angle_from_the_leaving_atom": 91}, {"atoms": "Si2–O4", "group": "OH", "length_ang": 1.661, "bond_order": 0.73, "charge": -0.92, "hydrogen_bonds_accepted": 0, "angle_from_the_leaving_atom": 117}, {"atoms": "Si2–O10", "group": "O(P)", "length_ang": 1.827, "bond_order": 0.47, "charge": -0.99, "hydrogen_bonds_accepted": 0, "angle_from_the_leaving_atom": 85}], "other_changing_bonds": [{"atoms": "O5–H20", "length_ang": 1.148, "bond_order": 0.47}, {"atoms": "O11–H20", "length_ang": 1.278, "bond_order": 0.36}]}, {"point": "intermediate 2", "what": "an adduct", "molecules": "SiH₇PO₈ + H₂O", "free_energy_at_25_C_kJ_per_mol": {"ωB97M-V": 32.4, "PBE0-D3(BJ)": 32.8, "r²SCAN-D4": 30.3, "LC-ωPBE-D3(BJ)": 34.3, "CCSD(T)": 35.8, "ωB97M-V in C-PCM": 30.2}, "energy_without_thermal_terms_by_ωB97M-V_kJ_per_mol": -32.8, "note": "It's the same molecule as intermediate 3, but for its conformer and any protons away from the centre, with a like group named as the one that leaves. So no saddle need be crossed between them.", "centre": "Si2", "centre's_charge": 1.9, "centre's_neighbours": [{"atoms": "Si2–O5", "group": "OH₂, which leaves", "length_ang": 2.107, "bond_order": 0.27, "charge": -0.69, "hydrogen_bonds_accepted": 0}, {"atoms": "Si2–O1", "group": "OH", "length_ang": 1.644, "bond_order": 0.76, "charge": -0.93, "hydrogen_bonds_accepted": 0, "angle_from_the_leaving_atom": 83}, {"atoms": "Si2–O3", "group": "OH", "length_ang": 1.647, "bond_order": 0.74, "charge": -0.91, "hydrogen_bonds_accepted": 0, "angle_from_the_leaving_atom": 82}, {"atoms": "Si2–O4", "group": "OH", "length_ang": 1.657, "bond_order": 0.7, "charge": -0.88, "hydrogen_bonds_accepted": 1, "angle_from_the_leaving_atom": 85}, {"atoms": "Si2–O6", "group": "O(P)", "length_ang": 1.733, "bond_order": 0.56, "charge": -0.98, "hydrogen_bonds_accepted": 0, "angle_from_the_leaving_atom": 177}]}, {"point": "saddle 3", "what": "Between the two ends of its descents, Si2–O5 breaks.", "unstable_mode_per_cm": "100i", "that_mode_mostly_changes": ["Si2–O5"], "free_energy_at_25_C_kJ_per_mol": {"ωB97M-V": 33.9, "PBE0-D3(BJ)": 37.3, "r²SCAN-D4": 35.2, "LC-ωPBE-D3(BJ)": 38.2, "CCSD(T)": 36.8, "ωB97M-V in C-PCM": 32.2}, "energy_without_thermal_terms_by_ωB97M-V_kJ_per_mol": -27.1, "centre": "Si2", "centre's_charge": 1.92, "centre's_neighbours": [{"atoms": "Si2–O5", "group": "OH₂, which leaves", "length_ang": 2.327, "bond_order": 0.19, "charge": -0.72, "hydrogen_bonds_accepted": 0}, {"atoms": "Si2–O1", "group": "OH", "length_ang": 1.639, "bond_order": 0.75, "charge": -0.91, "hydrogen_bonds_accepted": 0, "angle_from_the_leaving_atom": 80}, {"atoms": "Si2–O3", "group": "OH", "length_ang": 1.63, "bond_order": 0.77, "charge": -0.92, "hydrogen_bonds_accepted": 0, "angle_from_the_leaving_atom": 80}, {"atoms": "Si2–O4", "group": "OH", "length_ang": 1.649, "bond_order": 0.72, "charge": -0.89, "hydrogen_bonds_accepted": 1, "angle_from_the_leaving_atom": 81}, {"atoms": "Si2–O6", "group": "O(P)", "length_ang": 1.709, "bond_order": 0.59, "charge": -0.98, "hydrogen_bonds_accepted": 0, "angle_from_the_leaving_atom": 177}]}, {"point": "the products' complex", "molecules": "SiH₅PO₇ + 2 H₂O", "free_energy_at_25_C_kJ_per_mol": {"ωB97M-V": 9.7, "PBE0-D3(BJ)": 4.6, "r²SCAN-D4": 5.4, "LC-ωPBE-D3(BJ)": 11.0, "CCSD(T)": 10.4, "ωB97M-V in C-PCM": 11.1}, "energy_without_thermal_terms_by_ωB97M-V_kJ_per_mol": -56.6, "centre": "Si2", "centre's_charge": 1.97, "centre's_neighbours": [{"atoms": "Si2–O5", "group": "OH₂, which leaves", "length_ang": 3.556, "bond_order": 0, "charge": -0.72, "hydrogen_bonds_accepted": 2}, {"atoms": "Si2–O1", "group": "OH", "length_ang": 1.62, "bond_order": 0.78, "charge": -0.91, "hydrogen_bonds_accepted": 0}, {"atoms": "Si2–O3", "group": "OH", "length_ang": 1.637, "bond_order": 0.74, "charge": -0.89, "hydrogen_bonds_accepted": 1}, {"atoms": "Si2–O4", "group": "OH", "length_ang": 1.622, "bond_order": 0.79, "charge": -0.92, "hydrogen_bonds_accepted": 0}, {"atoms": "Si2–O8", "group": "O(P)", "length_ang": 1.647, "bond_order": 0.66, "charge": -0.98, "hydrogen_bonds_accepted": 0}]}], "barrier": {"at_25_C_kJ_per_mol": {"ωB97M-V": 56.3, "PBE0-D3(BJ)": 51.4, "r²SCAN-D4": 46.9, "LC-ωPBE-D3(BJ)": 53.3, "CCSD(T)": 61.5, "ωB97M-V in C-PCM": 55.6}, "range_over_the_methods_kJ_per_mol": 14.6, "that_range_as_percent_of_ωB97M-V's_barrier": 26, "by_ωB97M-V_it_runs": "from the separate reactants to saddle 2", "its_parts_by_ωB97M-V_kJ_per_mol": {"energy_in_a_vacuum": -55.8, "the_continuum": 48.1, "zero_point_energy": 7.7, "thermal_enthalpy": -5.2, "minus_T_times_entropy": 61.6}, "the_same_rise_by_the_structures'_B3LYP-D4_kJ_per_mol": 53.8}, "rates": [{"celsius": 25, "barrier_by_ωB97M-V_kJ_per_mol": 56.3, "log10_of_the_rate_per_second_with_1_mol_per_L_of_etchant": {"ωB97M-V": 2.9, "PBE0-D3(BJ)": 3.8, "r²SCAN-D4": 4.6, "LC-ωPBE-D3(BJ)": 3.5, "CCSD(T)": 2.0, "ωB97M-V in C-PCM": 3.0}, "log10_of_the_dilute_rate_constant_from_the_separate_reactants_by_ωB97M-V_L_per_mol_s": 2.9}, {"celsius": 80, "barrier_by_ωB97M-V_kJ_per_mol": 67.6, "log10_of_the_rate_per_second_with_1_mol_per_L_of_etchant": {"ωB97M-V": 2.9, "PBE0-D3(BJ)": 3.6, "r²SCAN-D4": 4.3, "LC-ωPBE-D3(BJ)": 3.3, "CCSD(T)": 2.1, "ωB97M-V in C-PCM": 3.0}}, {"celsius": 160, "barrier_by_ωB97M-V_kJ_per_mol": 84.1, "log10_of_the_rate_per_second_with_1_mol_per_L_of_etchant": {"ωB97M-V": 2.8, "PBE0-D3(BJ)": 3.4, "r²SCAN-D4": 3.9, "LC-ωPBE-D3(BJ)": 3.2, "CCSD(T)": 2.2, "ωB97M-V in C-PCM": 2.9}}], "another_path": {"mechanism": "associative: the centre takes a new group, and the bond breaks afterwards", "points": ["the reactants' complex", "saddle 1", "intermediate 1", {"point": "saddle 4", "what": "Between the two ends of its descents, H20 moves from O11 to O4.", "unstable_mode_per_cm": "236i", "that_mode_mostly_changes": ["O11–H20", "O4–H20"], "free_energy_at_25_C_kJ_per_mol": {"ωB97M-V": 59.7, "PBE0-D3(BJ)": 54.6, "r²SCAN-D4": 49.7, "LC-ωPBE-D3(BJ)": 56.6, "CCSD(T)": 64.1, "ωB97M-V in C-PCM": 59.4}, "energy_without_thermal_terms_by_ωB97M-V_kJ_per_mol": -4.6, "centre": "Si2", "centre's_charge": 1.9, "centre's_neighbours": [{"atoms": "Si2–O5", "group": "OH, which leaves", "length_ang": 1.72, "bond_order": 0.63, "charge": -0.95, "hydrogen_bonds_accepted": 0}, {"atoms": "Si2–O1", "group": "OH", "length_ang": 1.686, "bond_order": 0.67, "charge": -0.87, "hydrogen_bonds_accepted": 1, "angle_from_the_leaving_atom": 96}, {"atoms": "Si2–O3", "group": "OH", "length_ang": 1.662, "bond_order": 0.72, "charge": -0.92, "hydrogen_bonds_accepted": 0, "angle_from_the_leaving_atom": 93}, {"atoms": "Si2–O4", "group": "OH₂", "length_ang": 1.751, "bond_order": 0.54, "charge": -0.74, "hydrogen_bonds_accepted": 0, "angle_from_the_leaving_atom": 91}, {"atoms": "Si2–O10", "group": "O(P)", "length_ang": 1.8, "bond_order": 0.48, "charge": -0.99, "hydrogen_bonds_accepted": 0, "angle_from_the_leaving_atom": 175}], "other_changing_bonds": [{"atoms": "O4–H20", "length_ang": 1.144, "bond_order": 0.47}, {"atoms": "O11–H20", "length_ang": 1.282, "bond_order": 0.35}]}, {"point": "intermediate 3", "what": "an adduct", "molecules": "SiH₇PO₈ + H₂O", "energy_without_thermal_terms_by_ωB97M-V_kJ_per_mol": -27.6, "note": "It's the same molecule as intermediate 2, but for its conformer and any protons away from the centre, with a like group named as the one that leaves. So no saddle need be crossed between them.", "centre": "Si2", "centre's_charge": 1.9, "centre's_neighbours": [{"atoms": "Si2–O5", "group": "OH, which leaves", "length_ang": 1.648, "bond_order": 0.74, "charge": -0.91, "hydrogen_bonds_accepted": 0}, {"atoms": "Si2–O1", "group": "OH", "length_ang": 1.646, "bond_order": 0.74, "charge": -0.91, "hydrogen_bonds_accepted": 0, "angle_from_the_leaving_atom": 120}, {"atoms": "Si2–O3", "group": "OH₂", "length_ang": 2.042, "bond_order": 0.3, "charge": -0.69, "hydrogen_bonds_accepted": 0, "angle_from_the_leaving_atom": 85}, {"atoms": "Si2–O4", "group": "OH", "length_ang": 1.667, "bond_order": 0.68, "charge": -0.87, "hydrogen_bonds_accepted": 2, "angle_from_the_leaving_atom": 117}, {"atoms": "Si2–O10", "group": "O(P)", "length_ang": 1.735, "bond_order": 0.56, "charge": -0.98, "hydrogen_bonds_accepted": 0, "angle_from_the_leaving_atom": 97}]}, "intermediate 2", "saddle 3", "the products' complex"], "barrier_at_25_C_kJ_per_mol": {"ωB97M-V": 59.7, "PBE0-D3(BJ)": 54.6, "r²SCAN-D4": 49.7, "LC-ωPBE-D3(BJ)": 56.6, "CCSD(T)": 64.1, "ωB97M-V in C-PCM": 59.4}}, "net_reaction": {"about": "That bond's reaction with the neutral reagent, between separate molecules in the continuum with no explicit water, each at 1 mol/L but for water, which is pure. Against eight measured equilibria, ωB97M-V's net reactions are 28 kJ/mol (109%) too favourable for the four in which HF replaces a borate's OH, and 6 (47%) off on average for the rest.", "smiles": "O=P(O)(O)O + O[Si](O)(O)O >> O + O=P(O)(O)O[Si](O)(O)O", "free_energy_at_25_C_kJ_per_mol": {"ωB97M-V": 7.4, "PBE0-D3(BJ)": 7.0, "r²SCAN-D4": 8.4, "LC-ωPBE-D3(BJ)": 5.6, "CCSD(T)": 5.8, "ωB97M-V in C-PCM": 5.6}, "energy_without_thermal_terms_by_ωB97M-V_kJ_per_mol": -11.2}, "other_saddles_or_held_points": {"about": "These are the structures' own B3LYP-D4 energies, with no thermal terms, above the reactants' complex. None is on the paths above.", "list": [{"between": ["the reactants' complex", "intermediate 2"], "is_a_saddle": true, "energy_kJ_per_mol": 63.4, "changing_bonds_ang": ["Si–O 1.86", "O–H 1.14", "O–H 1.28"]}, {"between": ["the reactants' complex", "intermediate 3"], "is_a_saddle": true, "energy_kJ_per_mol": 81.2, "changing_bonds_ang": ["Si–O 2.44", "O–H 1.13", "O–H 1.29"]}]}, "starts_in_the_search": 11313, "series": ["Si–OH, with OH or OSiH₃ on the centre, in which what changes is the number of OSiH₃ groups on the centre", "Si–OH, with OH or F on the centre, in which what changes is the number of F groups on the centre", "Si(OH)₃ bound to a precursor's leftover group, in which what changes is the group that leaves", "Si–OH, with OH or CH₃ on the centre, in which what changes is the number of CH₃ groups on the centre", "Si(OH)₃–OH with each etchant"], "structures_ang": {"the separate cluster": ["O -0.570 -1.533 0.011", "Si 0.000 -0.001 0.001", "O -1.111 1.107 -0.460", "O 1.263 -0.134 -1.029", "O 0.416 0.558 1.480", "H -1.345 -1.737 0.555", "H -1.536 1.007 -1.324", "H 1.793 0.654 -1.218", "H 1.091 0.079 1.984"], "the reactants' complex": ["O 1.204 -1.883 -0.003", "Si -0.409 -1.971 -0.099", "O -0.867 -0.907 -1.275", "O -1.205 -1.475 1.250", "O -0.874 -3.505 -0.378", "O 0.357 2.560 0.556", "P 1.294 1.786 -0.417", "O 2.022 0.641 0.192", "O 2.209 2.971 -0.920", "O 0.478 1.363 -1.700", "O -1.353 1.218 1.890", "H 1.596 -0.971 0.073", "H -1.812 -0.768 -1.447", "H -1.182 -2.022 2.050", "H -0.436 -4.024 -1.070", "H -0.329 1.997 1.083", "H -0.032 0.507 -1.605", "H 2.925 2.713 -1.527", "H -2.253 1.512 1.679", "H -1.333 0.257 1.670"], "saddle 1": ["O -0.380 -0.999 -1.641", "Si 0.888 0.048 -1.248", "O 2.078 -0.716 -2.213", "O 0.985 1.510 -2.034", "O 1.743 -0.259 0.171", "O -1.322 0.343 2.230", "P -1.598 0.508 0.739", "O -2.667 1.654 0.554", "O -2.199 -0.822 0.157", "O -0.397 0.909 -0.086", "O 0.956 -0.325 2.672", "H -0.118 -1.754 -2.188", "H 2.034 -0.517 -3.158", "H 0.368 2.183 -1.712", "H 2.589 -0.704 0.007", "H -0.226 -0.010 2.501", "H -3.437 1.622 1.151", "H -1.638 -1.101 -0.639", "H 1.004 -1.240 2.998", "H 1.337 -0.332 1.737"], "intermediate 1": ["O 0.998 -1.603 -0.578", "Si -0.437 -1.317 0.262", "O -0.637 -1.675 1.878", "O -1.618 -0.349 -0.495", "O -1.109 -2.805 -0.273", "O 2.413 0.544 -0.589", "P 1.375 1.316 0.317", "O 0.792 2.517 -0.366", "O 2.193 1.872 1.557", "O 0.344 0.300 0.802", "O -1.595 2.108 -0.992", "H 1.024 -2.438 -1.068", "H -0.344 -0.975 2.480", "H -2.275 -0.863 -0.988", "H -1.859 -3.127 0.246", "H 2.067 -0.390 -0.746", "H -0.596 2.362 -0.774", "H 2.665 1.198 2.077", "H -1.744 2.251 -1.944", "H -1.657 1.075 -0.805"], "saddle 2": ["O -0.485 -0.998 -1.730", "Si 0.748 0.026 -1.226", "O 1.894 -0.747 -2.234", "O 1.035 1.540 -1.848", "O 1.633 -0.434 0.209", "O -1.533 0.302 2.207", "P -1.709 0.416 0.731", "O -2.716 1.587 0.348", "O -2.295 -0.922 0.123", "O -0.446 0.766 -0.059", "O 1.068 -0.141 2.549", "H -0.226 -1.657 -2.391", "H 2.688 -0.233 -2.433", "H 0.526 2.250 -1.432", "H 2.432 -0.968 0.072", "H 0.076 0.004 2.564", "H -3.516 1.635 0.900", "H -1.781 -1.162 -0.705", "H 1.234 -0.964 3.037", "H 1.375 -0.301 1.319"], "intermediate 2": ["O 1.311 -0.578 -1.486", "Si 0.957 -0.626 0.118", "O 2.137 -0.345 1.233", "O -0.364 -1.506 0.594", "O 1.924 -2.495 0.008", "O 0.154 0.901 0.284", "P -0.528 1.918 -0.676", "O -0.158 1.697 -2.097", "O -0.059 3.369 -0.246", "O -2.058 1.885 -0.353", "O -2.875 -0.439 0.356", "H 2.161 -2.756 -0.898", "H 2.100 0.528 1.652", "H -0.258 -2.467 0.633", "H 2.742 -2.553 0.530", "H -2.016 -0.907 0.502", "H 0.902 0.182 -1.957", "H -0.326 3.650 0.647", "H -2.430 0.970 -0.065", "H -3.316 -0.429 1.220"], "saddle 3": ["O 0.777 2.185 -1.073", "Si 0.688 0.704 -0.377", "O 0.685 0.665 1.253", "O 1.396 -0.560 -1.166", "O 2.921 1.213 0.035", "O -0.925 0.292 -0.763", "P -1.691 -1.028 -1.112", "O -3.048 -0.791 -1.638", "O -1.633 -1.927 0.183", "O -0.802 -1.810 -2.163", "O -1.572 -0.479 2.389", "H 3.192 2.060 -0.356", "H -1.700 -1.432 1.054", "H 2.361 -0.636 -1.120", "H 3.088 1.306 0.987", "H -1.443 -0.949 3.230", "H -0.001 2.446 -1.590", "H -0.121 0.304 1.689", "H 0.161 -1.668 -1.994", "H -2.334 0.106 2.533"], "the products' complex": ["O 2.540 -0.424 -2.175", "Si 1.192 -0.184 -1.309", "O 0.139 -1.399 -1.616", "O 0.594 1.293 -1.614", "O -1.464 1.638 0.198", "O 0.530 1.338 1.892", "P 1.120 -0.117 1.810", "O 1.507 -0.355 0.299", "O -0.030 -1.139 2.123", "O 2.267 -0.288 2.716", "O -1.941 -1.081 0.306", "H 3.213 0.272 -2.235", "H -0.151 -1.559 -2.528", "H -0.191 1.576 -1.088", "H -2.144 2.323 0.283", "H -0.278 1.527 1.320", "H -1.921 0.766 0.224", "H -0.814 -1.146 1.487", "H -2.722 -1.650 0.389", "H -1.448 -1.392 -0.481"], "saddle 4": ["O 0.959 -1.708 0.250", "Si -0.559 -1.070 0.611", "O -1.094 -0.824 2.165", "O -1.468 -0.384 -0.719", "O -1.411 -2.557 0.464", "O 2.574 0.272 -0.099", "P 1.470 1.328 0.284", "O 1.211 2.341 -0.781", "O 2.099 2.001 1.581", "O 0.215 0.552 0.705", "O -1.148 1.753 -1.822", "H 1.005 -2.663 0.099", "H -1.647 -1.549 2.491", "H -2.149 -0.939 -1.133", "H -1.272 -3.066 -0.347", "H 2.182 -0.652 -0.030", "H -1.088 1.629 -2.784", "H 1.691 2.848 1.834", "H -0.244 2.067 -1.518", "H -1.328 0.619 -1.251"], "intermediate 3": ["O 1.482 1.554 -1.449", "Si 0.478 0.991 -0.272", "O 1.683 2.141 0.909", "O 0.971 -0.281 0.686", "O -0.734 1.945 0.306", "O 0.463 -2.304 -1.079", "P -0.831 -1.505 -1.550", "O -1.177 -1.825 -2.947", "O -2.006 -1.908 -0.580", "O -0.517 -0.002 -1.288", "O -1.319 -1.489 1.921", "H 1.304 1.211 -2.337", "H 1.270 2.507 1.711", "H 1.705 -0.132 1.300", "H -1.622 1.692 0.010", "H 0.894 -1.865 -0.309", "H -0.466 -1.043 1.737", "H -1.821 -1.754 0.403", "H 2.102 2.890 0.451", "H -1.860 -0.824 2.377"]}, "run_times": ["search by a learned potential (OrbMol-v2) plus a model of solvation, 3 runs (11 to 20 atoms): 189 to 1,216 s each on 16 vCPUs (AMD EPYC, Intel Xeon).", "convergence of saddles, with the descents to their ends, by B3LYP-D4 in C-PCM water, in PySCF, 6 runs (20 atoms): 391 to 659 s each on 8 vCPUs (AMD EPYC, Intel Xeon).", "relaxation of the lowest candidates by B3LYP-D4 in C-PCM water, in PySCF, 6 runs (14 to 20 atoms): 173 to 395 s each on 8 vCPUs (AMD EPYC, Intel Xeon).", "vibrations by B3LYP-D4 in C-PCM water, in PySCF, 10 runs (14 to 20 atoms): 196 to 441 s each on 16 vCPUs (AMD EPYC, Intel Xeon).", "def2-TZVPD single points in PySCF, in four functionals in SMD water, and in ωB97M-V also in C-PCM and a vacuum, 17 runs (3 to 20 atoms): 18 to 715 s each on 4 vCPUs (AMD EPYC, Intel Xeon).", "search by a learned potential (OrbMol-v2) plus a model of solvation, 3 runs (3 to 9 atoms): 10 to 208 s each on 4 vCPUs (AMD EPYC).", "relaxation of the lowest candidates by B3LYP-D4 in C-PCM water, in PySCF, 4 runs (3 to 11 atoms): 17 to 184 s each on 4 vCPUs (AMD EPYC).", "vibrations by B3LYP-D4 in C-PCM water, in PySCF, 4 runs (3 to 11 atoms): 7 to 162 s each on 4 vCPUs (AMD EPYC)."]}